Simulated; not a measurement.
{"formula": "BaIn2Te4", "space_group": "Cccm", "property": "Seebeck coefficient against doping and temperature", "of": {"carriers": "electrons"}, "method": {"name": "Boltzmann equation at a constant relaxation time, on r²SCAN's bands with spin–orbit coupling and without rVV10", "program": "The DFT code and BoltzTraP2 26.3.1", "known_error": "In our only tests with gaps over 1 eV in r²SCAN, on three oxides and TiCoSb, whose gaps reach 2.2 eV, it fell short of all 14 measured coefficients, typically by a third. Our checks add no k-points between the lines that a note describes, so a value can occasionally be off by several times what they show, above all where many bands cross near an edge, as in a supercell."}, "notes": ["Each mass is that of one parabolic band with as many electrons and the same conductivity or Seebeck coefficient.", "The values without an axis are for grains of all orientations side by side.", "While one sign of carrier conducts, the coefficient depends on how the relaxation time changes with energy, and not on its length. The second set of values has scattering in proportion to the density of states, which in doped crystals missed measurements by more, nearly always falling short, and sometimes had the wrong sign.", "Doping only moves the Fermi level in the static crystal's bands, which is crude at 10²¹ per cm³. Phonon drag and polarons are left out, and whether the crystal can be so doped or so heated isn't calculated.", "The remaining notes are on the crystal's structure and ground state.", "The gap in r²SCAN+rVV10 is typically 20 to 30% too narrow, by our tests.", "With spin–orbit coupling a gap in r²SCAN+rVV10 is usually too narrow, so it needn't be nearer the real one than the gap without."], "caution": "Some of these results are doubtful; see the notes after them.", "structure": {"cell": {"a": 7.177, "b": 12.089, "c": 12.185}, "sites": [["Ba", "4a", 0, 0, 0.25], ["In", "8l", 0.0017, 0.2611, 0], ["Te", "8k", 0.25, 0.25, 0.1787], ["Te", "8l", 0.2343, 0.9284, 0]], "relaxed_in": "r²SCAN+rVV10", "starting_structure": "a calculated one from the Materials Project"}, "values": {"net_doping_per_cm3": [1e+18, 1e+19, 1e+20, 1e+21], "seebeck_coefficient_microvolt_per_K": {"300 K": [-332, -151, -49, null], "600 K": [-431, -240, -109, null], "900 K": [-505, -317, -165, -78]}, "seebeck_coefficient_with_scattering_by_density_of_states_microvolt_per_K": {"300 K": [-285, -109, -7, null], "600 K": [-369, -179, -26, null], "900 K": [-423, -229, -58, 25]}, "seebeck_coefficient_by_axis_microvolt_per_K": {"a": {"300 K": [-333, -152, -54, null], "600 K": [-435, -246, -122, null], "900 K": [-517, -330, -181, -84]}, "b": {"300 K": [-332, -151, -44, null], "600 K": [-426, -236, -95, null], "900 K": [-492, -303, -146, -74]}, "c": {"300 K": [-332, -150, -47, null], "600 K": [-429, -239, -105, null], "900 K": [-503, -314, -161, -73]}}, "conductivity_over_relaxation_time_1e18_per_ohm_m_s": {"300 K": [0.095, 0.92, 7.6, null], "600 K": [0.087, 0.85, 7.2, null], "900 K": [0.077, 0.75, 6.4, 35]}, "conductivity_over_relaxation_time_by_axis_1e18_per_ohm_m_s": {"a": {"300 K": [0.1, 1.0, 8.6, null], "600 K": [0.097, 0.95, 8.6, null], "900 K": [0.089, 0.87, 7.9, 49]}, "b": {"300 K": [0.086, 0.84, 6.7, null], "600 K": [0.079, 0.77, 6.1, null], "900 K": [0.067, 0.64, 5.2, 22]}, "c": {"300 K": [0.094, 0.91, 7.6, null], "600 K": [0.086, 0.84, 7.0, null], "900 K": [0.075, 0.73, 6.1, 32]}}, "undoped_seebeck_coefficient_microvolt_per_K": {"600 K": -496, "900 K": -338}, "undoped_seebeck_coefficient_with_scattering_by_density_of_states_microvolt_per_K": {"600 K": -891, "900 K": -595}, "undoped_seebeck_coefficient_by_axis_microvolt_per_K": {"a": {"600 K": -399, "900 K": -285}, "b": {"600 K": -497, "900 K": -321}, "c": {"600 K": -620, "900 K": -424}}, "undoped_conductivity_over_relaxation_time_1e18_per_ohm_m_s": {"600 K": 0.00015, "900 K": 0.0085}, "undoped_conductivity_over_relaxation_time_by_axis_1e18_per_ohm_m_s": {"a": {"600 K": 0.00018, "900 K": 0.01}, "b": {"600 K": 0.00013, "900 K": 0.0074}, "c": {"600 K": 0.00014, "900 K": 0.0078}}, "undoped_carriers_of_each_sign_per_cm3": {"600 K": 1300000000000000.0, "900 K": 8.5e+16}, "fermi_level_above_the_conduction_band_bottom_eV": {"300 K": [-0.03, 0.05, 0.24, null], "600 K": [-0.13, 0.01, 0.21, null], "900 K": [-0.25, -0.06, 0.17, 0.48]}, "conductivity_mass_in_electron_masses": {"300 K": [0.3, 0.31, 0.37, null], "600 K": [0.32, 0.33, 0.39, null], "900 K": [0.37, 0.38, 0.44, 0.82]}, "seebeck_mass_in_electron_masses": {"300 K": [0.28, 0.29, 0.36, null], "600 K": [0.31, 0.31, 0.43, null], "900 K": [0.38, 0.39, 0.5, 0.91]}, "highest_power_factor_over_relaxation_time_1e10_W_per_m_K2_s": {"300 K": 4.3, "600 K": 14, "900 K": 24}, "doping_at_that_power_factor_per_cm3": {"300 K": 3e+20, "600 K": 4e+20, "900 K": 5e+20}, "seebeck_coefficient_at_that_power_factor_microvolt_per_K": {"300 K": -45, "600 K": -78, "900 K": -106}, "with_a_coefficient_of_at_least_100_microvolt_per_K": {"highest_power_factor_over_relaxation_time_1e10_W_per_m_K2_s": {"300 K": 2.1, "600 K": 10}, "doping_at_that_power_factor_per_cm3": {"300 K": 1e+19, "600 K": 2e+20}, "seebeck_coefficient_at_that_power_factor_microvolt_per_K": {"300 K": -131, "600 K": -100}}, "gap_of_these_bands_eV": 1.07}, "ground_state": {"method": "r²SCAN+rVV10", "program": "dft", "energy_above_hull_meV_per_atom": 0, "magnetic_order": "none"}, "notes_on_the_results": {"notes": ["The bands have a gap of 1.07 eV, against a gap of 1.27 eV without spin–orbit coupling.", "The sums count the calculated bands' states within 1.2 eV of the band edges, with BoltzTraP2's limit on the Fermi function's argument (fd._FD_XMAX) set to 60. For the second set, our script finds the mean squared velocity at each energy in bins of 0.005 meV, on up to eight randomly shifted k-meshes.", "BoltzTraP2 interpolated the bands from 336 k-points that symmetry leaves distinct, and misses further points near the edges by about 1 meV. The crystal's lattice planes lie up to 12.2 Å apart, so each k-point near a band edge was put on a line of 12 across the zone, at right angles to those planes. As a check, the sums were repeated with lines of half as many, and with a Fourier series that is smoother from one line to the next, each time with other random shifts. That changes the given tables of Seebeck coefficients and conductivities by 3% or less, with a coefficient's size taken as at least 86 μV/K and at most 500.", "The undoped values hang on the gap, and the coefficient above all on the assumption that electrons and holes have the same relaxation time. At 600 and 900 K they hold only for a perfect crystal, since a real one's defects can outnumber so few carriers. At 300 K so few carriers cross the gap that they aren't given.", "A null Seebeck coefficient at one doping is where the Fermi level would lie over 0.5 eV beyond the gap, which wasn't calculated.", "The highest power factor is sought among the dopings of 10¹⁷ to 10²¹ per cm³ that give the coefficient the carriers' own sign, and leave the Fermi level within 0.5 eV of the gap. At 300 and 600 K its coefficient is under 100 μV/K in size, so the carriers' own conduction of heat would leave a poor thermoelectric."]}, "run_times": {"this_property": ["r²SCAN single point, 2 runs (14 atoms): 12 s (16 k-points) and 16 s (81 k-points) on 4 vCPUs (Intel Xeon 6975P-C).", "r²SCAN single point with band energies, 3 runs (14 atoms, 16 k-points): from 12 s (bands at 17 k-points) to 31 s (bands at 8 k-points) on 4 vCPUs, summing to 67 s.", "r²SCAN+SOC single point with band energies (14 atoms, 16 k-points, bands at 20 k-points): 55 s on 4 vCPUs (Intel Xeon 6975P-C).", "r²SCAN+SOC single point with band energies, 3 runs (14 atoms, 16 k-points): from 68 s (bands at 57 k-points) to 6.7 min (bands at 194 k-points) on 16 vCPUs, summing to 9.1 min.", "BoltzTraP2, band interpolation and Boltzmann transport, 3 runs (14 atoms, 11 bands): from 7 s (336 irreducible k-points) to 8 s (264 irreducible k-points) on 4 vCPUs (AMD EPYC), summing to 22 s.", "Together these used 2.6 vCPU-hours."]}}